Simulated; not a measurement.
{"formula": "Mg3Ni3PdO8", "space_group": "R-3m", "property": "Bader charges", "method": {"name": "r²SCAN+U (U = 2.4 eV on Ni), with Bader's analysis of the density", "program": "our DFT code", "known_error": "In our tests on over 100 crystals, our DFT code's and VASP's mean charges of an element differed by 0.01 e in the median, and by about 0.3 e at most, in perchlorates, where our DFT code's match a calculation with all the electrons."}, "notes": ["Sites are numbered by element in the order of the structure's list, and are given only where an element's atoms differ by 0.05 e or more.", "A Bader charge is not an oxidation state: in a salt it's usually smaller, and in an alloy it also counts how the atoms share the space.", "Our own script averages the atoms' charges, and gives any maximum of the density on a bond between two like atoms of a non-metal or metalloid to those atoms.", "The remaining notes are on the crystal's structure and ground state.", "In our tests on oxides of divalent Mn or Ni, the gap in r²SCAN with a U was mostly too narrow, by up to 1.8 eV.", "r²SCAN+U can choose the wrong magnetic order, or give one to a crystal that really has none."], "structure": {"cell": {"a": 5.961, "c": 14.516}, "sites": [["Mg", "9d", 0.5, 0, 0.5], ["Ni", "9e", 0.5, 0, 0], ["Pd", "3a", 0, 0, 0], ["O", "6c", 0, 0, 0.2485], ["O", "18h", 0.1581, 0.8419, 0.0791]], "relaxed_in": "r²SCAN+U (U = 2.4 eV on Ni)", "starting_structure": "a calculated one from the Alexandria database"}, "values": {"mean_charges_e": {"Mg": 1.75, "Ni": 1.3, "Pd": 1.38, "O": -1.32}, "charges_of_unlike_sites_e": {"O1": -1.52, "O2": -1.25}, "mean_basin_volumes_Å3": {"Mg": 4.5, "Ni": 8.8, "Pd": 10.2, "O": 12.4}}, "ground_state": {"method": "r²SCAN+U", "program": "our DFT code", "energy_above_hull_meV_per_atom": 10, "magnetic_order": "antiferromagnetic"}, "run_times": {"this_property": ["Our DFT code, r²SCAN+U single point with Bader charges (30 atoms, 200 k-points, spin-polarised): 51 s on 16 vCPUs (AMD EPYC)."]}}